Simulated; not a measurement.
{"formula": "BaMn2Sn2", "space_group": "I4/mmm", "property": "optical response and colour of a metal", "method": {"name": "r²SCAN", "program": "dft", "known_error": "In our tests on 21 metals, its reflectance near 633 nm missed the measured one by 4 percentage points in the median, but by 19 to 28 in copper, TiN and AuAl₂, and in an earlier test by 38 in VN."}, "notes": ["The spectrum is that of independent particles, without local fields or spin–orbit coupling. The free electrons' damping isn't calculated, but taken as 0.1 eV. The transitions between bands are smeared by 0.1 eV, and their lifetimes, which would smooth peaks and dips, are left out.", "A reflectance is a flat surface's at normal incidence, and the colour is that of its mirror reflection in daylight. They and ε are means over polarisations. The film is free-standing and has that mean ε, and the sunlight is AM1.5G. The sphere is far smaller than the wavelength, and a value for a range is a mean over photon energy. The dip is the lowest clear local minimum from 390 to 750 nm, and its place is only rough.", "These are the figures of the magnetic order that is given, and can change much with that order. The plasma energy and colour can be far off if the moments are false.", "The remaining notes are on the crystal's structure and ground state.", "r²SCAN can give a metal moments that are too large, or that the real one lacks, and can choose the wrong order.", "r²SCAN's large moments on Mn made several metals' volumes over 5% too large in our tests."], "caution": "Some of these results are doubtful; see the notes after them.", "values": {"unscreened_plasma_energy_of_free_electrons_eV": null, "polarisation_of_plasmon_and_onset": "none, as they are those of the mean ε", "lowest_plasmon_eV": null, "interband_onset_eV": null, "reflectance_percent": {"450 nm": 49, "550 nm": 47, "633 nm": 49, "650 nm": 50}, "permittivity_at_633_nm": {"ε1": 6.2, "ε2": 20}, "dip_in_reflectance": {"wavelength_nm": 490, "reflectance_percent": 44}, "interband_ε2": {"0.5 eV": 16, "0.75 eV": 12, "1 eV": 12, "1.25 eV": 13, "1.5 eV": 18, "2 eV": 19, "3 eV": 14, "5 eV": 7.5}, "colour_CIELAB": {"L*": 74, "a*": 3, "b*": -1, "C*": 3}, "sunlight_absorbed_by_an_opaque_piece_percent": 53, "daylight_through_a_10_nm_film_percent": 26, "width_of_hyperbolic_range_eV": 0.0, "absorption_of_a_small_sphere_in_water_um2_per_um3": {"400 to 700 nm": 13, "700 to 1350 nm": 3.1}, "mean_interband_ε2_from_800_to_2500_nm": 14}, "structure": {"cell": {"a": 4.752, "c": 11.771}, "sites": [["Ba", "2a", 0, 0, 0], ["Mn", "4d", 0, 0.5, 0.25], ["Sn", "4e", 0, 0, 0.3735]], "relaxed_in": "r²SCAN", "starting_structure": "a calculated one from the Materials Project"}, "ground_state": {"method": "r²SCAN", "program": "dft", "energy_above_hull_meV_per_atom": 0, "magnetic_order": "antiferromagnetic"}, "notes_on_the_results": {"notes": ["In this method it is a semimetal, whose few free carriers depend on how the Fermi level is smeared. Their plasma energy comes out about 0.8 eV (0.9 across c and 0.7 along c), which is too rough to count as a value, and the plasmon gets none either.", "Up to 8 eV, the mean ε₂ of the transitions between bands has a local peak of 24 at 1.7 eV. It is already over 1 at 0.3 eV, the lowest energy that is looked at, so no onset is given.", "At 633 nm, depending on the polarisation, it reflects 47% across c and 55% along c, a contrast of 9 points by the unrounded values.", "The absorption of a small sphere of it in water has no strong, clear peak between 0.5 and 5 eV, but rises to 66 μm² per μm³ by 5 eV. The sphere's plasmon needs ε₁ near −3.5 and a small ε₂.", "From 2.75 eV to 3.69 eV, ε₁ is negative for one polarisation and positive for another. But to count as hyperbolic it has to be larger in size than ε₂ in both, and no such range is 0.05 eV wide. Within that stretch it comes nearest at 3.40 eV, where ε is 2.3 + 12i across c and −3.8 + 10i along c."]}, "run_times": {"this_property": ["r²SCAN single point with independent-particle optics (5 atoms, 864 k-points, 52 empty bands, spin-polarised): 15 min on 4 vCPUs (AMD EPYC)."]}}